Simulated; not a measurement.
{"formula": "CeScO2Se", "space_group": "P4mm", "property": "orbital make-up of the electronic states", "method": {"name": "r²SCAN, with Löwdin's projections of the states", "program": "our DFT code", "known_error": "In our tests on 61 crystals, our DFT code and VASP agreed within 0.05 eV on a centre and 1 point on a share nine times in ten, but another choice of orbitals often changes a share by 10 to 60% of itself, and typically moves a centre by 0.1 eV, or by 0.3 for an early metal's d and 0.7 for a metal's p."}, "notes": ["Our DFT code projects the states on free atoms' orbitals, made orthogonal by Löwdin's method, and our own script averages over energy, so counts and shares are approximate.", "A shell's centre is the mean energy of the middle 80% of its filled states, over all its element's atoms, and its marks are the means around their 10% and 90% points. Its count includes its share of the bonds, so a formally empty shell has one too.", "What a shell has below the lowest energy that is counted, as in the 2s bands of N, O and F, is left out, so its count can be short.", "Energies are from the valence-band top, and states are counted down to −12 eV. A shell may have gaps between its marks, so its centre is a mean and needn't be a level. Weight in a distant band can pull a mark far out, and the centre too.", "The shares of the highest filled and the lowest empty state are means over any states that are degenerate with them. Those within 0.3 eV can differ, since a flatter band nearby can outweigh that state.", "The rest of the states lies in shells that aren't named, such as most elements' outer s, or in no orbital, as between the atoms. Most metals' empty p shells aren't projected on, so their neighbours' counts and shares take in part of that weight.", "The d shells of Ce and Sc are wide enough to take in part of the neighbours' states, so their weight in the filled states can be too high.", "These states are calculated without spin–orbit coupling, which would split Ce 4f and Se 4p.", "The remaining notes are on the crystal's structure and ground state.", "r²SCAN leaves the 4f electron of trivalent Ce at the Fermi level, which can make an insulator a metal. A partly filled 4f shell has several states in r²SCAN, and a calculation can end in one that is up to 0.1 eV per atom above the lowest.", "Beside the open 4f shell of trivalent Ce, Eu or Yb, the gap in r²SCAN usually opens at the 4f levels, and was 4 to 8 times too narrow in our tests on five oxides.", "r²SCAN can choose the wrong magnetic order, or give one to a crystal that really has none."], "caution": "The crystal's structure or ground state is in some doubt; see the notes after the results.", "values": {"filled_shells": {"Ce 5d": {"electrons_per_atom": 1.3, "centre_eV": -4.8, "lower_mark_eV": -6.0, "upper_mark_eV": -2.8}, "Ce 4f": {"electrons_per_atom": 1.2, "centre_eV": -0.46, "lower_mark_eV": -4.0, "upper_mark_eV": 0.0}, "Sc 3d": {"electrons_per_atom": 1.2, "centre_eV": -5.03, "lower_mark_eV": -5.9, "upper_mark_eV": -3.3}, "O 2p": {"electrons_per_atom": 4.9, "centre_eV": -5.06, "lower_mark_eV": -6.0, "upper_mark_eV": -3.7}, "Se 4p": {"electrons_per_atom": 4.8, "centre_eV": -3.25, "lower_mark_eV": -4.5, "upper_mark_eV": -2.4}}, "shares_within_0.3_eV_of_the_valence_band_top_percent": {"Ce 4f": 96, "Ce 5d": 1, "Sc 3d": 1, "O 2p": 1}, "shares_within_0.3_eV_of_the_conduction_band_bottom_percent": {"Ce 4f": 89, "Ce 5d": 4, "Sc 3d": 4, "O 2p": 1, "the rest": 1}, "shares_of_the_highest_filled_state_percent": {"Ce 4f": 97, "Ce 5d": 2, "O 2p": 1}, "shares_of_the_lowest_empty_state_percent": {"Ce 4f": 77, "Ce 5d": 18, "Sc 3d": 1, "O 2p": 1, "the rest": 3}}, "structure": {"cell": {"a": 3.972, "c": 6.062}, "sites": [["Ce", "1a", 0, 0, 0], ["Sc", "1b", 0.5, 0.5, 0.3299], ["O", "2c", 0.5, 0, 0.2243], ["Se", "1b", 0.5, 0.5, 0.7621]], "relaxed_in": "r²SCAN", "starting_structure": "a calculated one from the Alexandria database"}, "ground_state": {"method": "r²SCAN", "program": "our DFT code", "energy_above_hull_meV_per_atom": 33, "magnetic_order": "antiferromagnetic", "kind_of_order_is_decided_in_this_method": false}, "notes_on_the_results": {"notes": ["The remaining notes are on the crystal's structure and ground state.", "The magnetic order is undecided, since the states that were compared may fill their orbitals differently."]}, "run_times": {"this_property": ["Our DFT code, r²SCAN single point with density of states (10 atoms, 200 k-points, 1,134-point k-mesh for the density of states, spin-polarised): 84 s on 16 vCPUs (Intel Xeon)."]}}